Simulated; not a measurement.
{"formula": "CaLaY2", "space_group": "R-3m", "property": "relaxed structure and formation energy", "method": {"name": "r²SCAN", "program": "dft", "known_error": "On alloys and other crystals with few anions or none in our tests, it missed measured formation enthalpies by 0.05 eV per atom and volumes by 1.5% on average. Its competing phases and elements may have used any of our builds. Put on one zero, their energies agreed within 0.13 meV per atom in nine of ten, but about one magnetic run in fifty ended in another state."}, "notes": ["A learned potential took the relaxation's first steps, and DFT finished it. No distortion of lower symmetry was looked for, except any that an order of spins or orbitals brings, so the crystal may be unstable against one.", "The hull is built from a list of measured and predicted phases of these elements, in the same method. Most of those were relaxed by a learned potential and then loosely by DFT, which in a few left the potential's cell as it was.", "In our tests the cohesive energies of 22 transition metals missed by 0.4 eV per atom on average, and a compound carries its elements' errors in proportion.", "The states at the Fermi level are averaged over about 0.1 eV.", "The formation energy is relative to fcc Ca, double hcp La and hcp Y (ferromagnetic in r²SCAN, unlike the real metal; the moments lower that metal by about 40 meV per Y atom).", "Our list of phases has no other structure of this formula, so none was compared."], "caution": "Some of these results are doubtful; see the notes after them.", "values": {"formation_energy_eV_per_atom": 0.084, "energy_above_hull_meV_per_atom": 84, "cohesive_energy_eV_per_atom": 3.48, "band_gap_eV": 0.0, "states_at_fermi_level_per_eV_per_atom": 1.31, "unenhanced_sommerfeld_coefficient_mJ_per_K2_per_mol_of_atoms": 3.09, "density_g_per_cm3": 4.09, "volume_Å3_per_atom": 36.25, "magnetic_order": "ferromagnetic", "kind_of_order_is_decided_in_this_method": false, "net_moment_μB_per_formula_unit": 0.44, "dimensions_of_bonding": 3, "is_polar": false, "nearest_neighbours_Å": {"La–Y": 3.64, "Ca–Ca": 3.7}, "neighbours": {"Ca": "6 Ca at 3.70 Å and 6 Y at 3.83 Å [cuboctahedron]", "La": "6 Y at 3.64 Å and 6 La at 3.70 Å [cuboctahedron]", "Y": "3 La at 3.64 Å, 6 Y at 3.70 Å and 3 Ca at 3.83 Å [cuboctahedron]"}, "lowest_mixture_of_other_formulas": [{"formula": "Y", "share_of_atoms": 0.5}, {"formula": "Ca", "share_of_atoms": 0.25}, {"formula": "La", "share_of_atoms": 0.25}], "energy_above_that_mixture_meV_per_atom": 84}, "structure": {"cell": {"a": 3.697, "c": 36.749}, "sites": [["Ca", "3a", 0, 0, 0], ["La", "3b", 0, 0, 0.5], ["Y", "6c", 0, 0, 0.2468]], "relaxed_in": "r²SCAN", "before_relaxation": {"source": "a calculated one from the Alexandria database", "space_group": "R-3m", "cell": {"a": 3.681, "c": 36.327}, "sites": [["Ca", "3a", 0, 0, 0], ["La", "3b", 0, 0, 0.5], ["Y", "6c", 0, 0, 0.247]]}}, "notes_on_the_results": {"notes": ["The magnetic order is undecided, since a rougher run with opposed spins, which are slight within the atomic spheres, ended near or below parallel spins and wasn't followed up. DFT often gives a metal weak moments that the real one lacks, so this one's may not be real."]}, "run_times": {"relaxation_and_ground_state": ["The learned potential PET-MAD, first guess at the structure, which DFT may not use (4 atoms): 16 s on 4 vCPUs (AMD EPYC).", "r²SCAN single point, 8 runs: from 8 s (4 atoms, 256 k-points, light settings) to 48 s (8 atoms, 169 k-points, spin-polarised, light settings) on 4 vCPUs (Intel Xeon), summing to 3.6 min.", "r²SCAN single point, 2 runs (8 atoms, 196 k-points, spin-polarised, light settings): 17 to 25 s each on 16 vCPUs.", "r²SCAN relaxation (4 atoms, 256 k-points, spin-polarised, 6 steps): 57 s on 4 vCPUs (Intel Xeon).", "r²SCAN relaxation, 2 runs (4 atoms, 1,600 k-points, 4 steps): 9 s and 40 s (spin-polarised) on 16 vCPUs (Intel Xeon).", "r²SCAN single point with band energies (4 atoms, 1,600 k-points, bands at 160 k-points, spin-polarised): 36 s on 16 vCPUs (Intel Xeon).", "Together these used 53 vCPU-minutes."]}}